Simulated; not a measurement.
{"material": "an amorphous solid of 30.0% Si, 70.0% Te by atoms", "nominal_atomic_percent": {"Si": 30.0, "Te": 70.0}, "how_its_cells_were_made": "A learned potential (a NEP) cooled 6 melts of about 100 atoms (starting temperature 1200 K) at 0.7 K/ps, under 0.3 GPa, and another, PET-MAD, annealed them. VASP, in r²SCAN+rVV10 without spin, then relaxed each glass's atoms and volume at 0 K. The melts were cooled under a load, which was chosen to bring six trial glasses near their measured densities. So fast a quench leaves more disorder than a real glass has, and the composition may really crystallise or unmix.", "cell": "Number 2 of 6. One cell's values scatter about the glass's.", "atoms_in_the_cell": {"Si": 30, "Te": 70}, "structure": {"method": "A learned potential's quench, last relaxed in r²SCAN+rVV10 by our DFT code.", "cubic_cell_side_angstrom": 15.397, "positions_angstrom": {"Si": [[8.45, 0.27, 1.28], [13.58, 4.29, 9.77], [15.26, 5.62, 10.67], [8.06, 7.28, 10.74], [11.96, 8.83, 2.06], [4.51, 14.92, 12.85], [7.84, 3.6, 3.23], [2.01, 12.41, 14.49], [8.95, 12.04, 7.22], [7.62, 1.81, 13.23], [7.1, 3.84, 12.15], [6.0, 4.9, 3.8], [3.15, 3.43, 4.09], [3.34, 14.3, 9.72], [14.37, 1.0, 13.47], [2.22, 14.41, 13.23], [11.43, 7.14, 9.05], [10.51, 10.66, 10.32], [7.13, 13.29, 6.44], [4.26, 11.79, 14.72], [14.66, 4.58, 14.62], [9.13, 0.92, 5.97], [4.91, 6.84, 12.51], [9.51, 14.47, 4.5], [0.59, 10.28, 5.58], [15.16, 10.88, 2.01], [13.6, 1.39, 11.19], [15.11, 3.27, 3.18], [11.96, 13.55, 12.34], [9.02, 6.98, 2.89]], "Te": [[5.85, 9.69, 6.03], [1.69, 5.32, 8.92], [9.23, 3.37, 5.32], [2.97, 15.16, 7.36], [14.29, 11.69, 4.28], [14.96, 8.08, 6.22], [10.66, 15.11, 2.37], [4.84, 13.4, 1.23], [0.18, 0.81, 3.06], [4.75, 4.36, 12.95], [0.87, 11.43, 7.83], [1.17, 13.92, 10.96], [0.55, 10.65, 13.52], [12.44, 11.1, 11.91], [2.49, 7.41, 12.66], [5.62, 7.36, 10.13], [0.79, 4.25, 12.63], [15.0, 2.24, 9.24], [2.92, 0.96, 3.45], [11.89, 3.26, 11.31], [0.73, 4.62, 1.3], [7.13, 0.23, 7.41], [9.29, 12.76, 9.61], [4.61, 0.8, 10.71], [4.84, 12.18, 6.78], [1.87, 7.85, 7.92], [1.02, 4.27, 5.09], [1.07, 12.97, 1.38], [8.49, 9.56, 7.11], [8.82, 9.45, 11.78], [11.61, 9.6, 8.26], [12.75, 5.45, 7.67], [4.89, 12.23, 9.7], [2.52, 10.03, 11.72], [4.95, 3.82, 5.83], [9.56, 13.71, 13.03], [13.82, 6.95, 14.62], [12.18, 9.25, 4.56], [10.92, 12.88, 5.84], [13.02, 1.06, 5.47], [5.68, 12.62, 12.71], [8.6, 0.55, 11.28], [12.07, 7.12, 11.48], [2.64, 10.03, 4.1], [12.68, 14.68, 10.22], [8.56, 5.84, 12.78], [9.13, 6.23, 8.72], [9.03, 4.89, 1.42], [1.35, 1.07, 14.37], [9.51, 9.01, 1.47], [13.57, 14.12, 14.21], [14.61, 8.05, 10.86], [11.15, 1.32, 7.49], [13.11, 2.61, 14.98], [4.5, 9.46, 0.23], [7.54, 13.43, 0.47], [7.5, 3.06, 9.84], [13.06, 10.6, 0.61], [5.51, 1.1, 14.51], [7.39, 13.18, 3.96], [6.41, 7.97, 14.27], [1.02, 8.73, 2.29], [4.12, 4.76, 2.15], [6.76, 1.36, 2.83], [10.9, 6.7, 4.6], [12.81, 6.47, 1.82], [6.7, 7.34, 3.84], [9.4, 1.88, 14.99], [0.46, 14.05, 7.12], [12.64, 3.24, 3.71]]}}, "density": {"method": "The volume that VASP's r²SCAN+rVV10 gave after the learned potential's quench.", "known_error": "It was about 4% under the measured density in 32 chalcogenide glasses and films.", "g_per_cm3": 4.45}, "thermal_conductivity": {"method": "Calculated by the harmonic theory of Allen and Feldman, in r²SCAN+rVV10 without spin, by our plane-wave PAW DFT code. That relaxed the cell's atoms again at its volume, to 0.003 eV/Å, and found its force constants by perturbation theory, at 300 eV and Γ. They were interpolated to 4×4×4 wavevectors, with the long-ranged forces of the Born charges. A mode's diffusivity sums its couplings to the others by the heat flux, and we gave that sum's delta function a Gaussian's standard deviation of 0.32 meV, which is four spacings of the lower half of the modes. The modes have Bose–Einstein statistics, and the structure is frozen at every temperature. Anharmonicity, the long free paths of sound waves, any electrons' heat and a film's interfaces are left out.", "known_error": "It usually reads low, and it failed its check on changes. For about 35 chalcogenide glasses and films at room temperature, it gave a median of about 0.75 of the measured value, and 0.6 to 1.15 for eight in ten. Most bulk selenides read about 0.7, as did Ge₂Sb₂Te₅, the best-measured film, while one laboratory's films and two Te-rich glasses mostly read high. It followed the changes among bulk Ge–Ga–Se glasses, but among like tellurides it did worse than assuming none. Other temperatures are unchecked, and many such glasses soften or crystallise below 600 K.", "at_300_k_w_per_m_k": 0.109, "along_x_y_and_z_at_300_k_w_per_m_k": [0.109, 0.12, 0.0979], "by_temperature_w_per_m_k": {"100 K": 0.0967, "150 K": 0.103, "200 K": 0.106, "250 K": 0.108, "300 K": 0.109, "400 K": 0.11, "500 K": 0.111, "600 K": 0.111}}, "dielectric_response": {"method": "Perturbation theory in r²SCAN+rVV10 by our DFT code, on one shifted k-point, with the ions' part from the harmonic modes at Γ. One soft mode can dominate that part in a cell.", "known_error": "These weren't checked against measurements, and defect levels in a quenched cell's gap can inflate them. In 99 chalcogenide cells the electronic constant was a median 6% above that of a method in VASP, and the static one 9%.", "electronic_dielectric_constant": 8.62, "static_dielectric_constant": 11.5, "mean_born_charges_e": {"Si": 1.73, "Te": -0.74}}, "run_times": ["r²SCAN+rVV10 relaxation, perturbation theory with a field and Allen–Feldman sums in our DFT code (100 atoms): 3,046 s on 16 vCPUs (AMD EPYC)."]}